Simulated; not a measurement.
{"material": "amorphous La₀.₈Al₀.₂O₁.₅ on InGaAs₂", "family": "amorphous insulators on silicon, germanium and other cubic channels", "design": {"channel": "InGaAs2", "host": "La", "guest": "Al", "share": 0.2, "nitrogen": 0}, "what": "one cell of amorphous La₀.₈Al₀.₂O₁.₅", "formula": "Al8La32O60", "method": "Quenched from the melt with the learned potential PET-MAD, which also gave the vibrations, and relaxed with its cell in r²SCAN (our DFT code). The gap with vibrations is from one snapshot, so its difference from the gap at rest is noisy. A gap is at Γ. It passes over one filled level for every 20 anions, and up to as many empty ones that are spread over fewer than ten atoms. The optical permittivity is from r²SCAN in VASP.", "check_against_measurements": {"summary": "This method failed its check, against internal photoemission from one group on 12 channels and photoemission from seven groups on silicon. Between channels, a change in the insulator's conduction edge over the channel's valence edge was 0.68 eV off (root mean square), where 0.5 was allowed and predicting no change gives 0.70. A change of insulator was 0.69 eV off for electrons, against 0.64, and 0.87 for holes, against 0.92. Without silica, both were about twice as far off as predicting no change. Against internal photoemission, the conduction edges of insulators other than silica lay 0.5 eV too low on silicon, on average, and 0.5 eV too high on germanium. Barriers for holes were 0.7 eV too high on average, and Al₂O₃'s and HfO₂'s on silicon 0.9 to 2.3 eV too high. Nine of the alloy channels weren't compared, SiGe among them. The channel's gap, which the barrier for electrons subtracts, is unchecked, as are the density, the permittivity and the bonds.", "properties": {}}, "caveats": ["By our own rule, a cell is partly crystallised if its cations' strongest Bragg peak is over half a perfect crystal's. Glassy ones have 0.15 to 0.4 of it, and some lie between.", "The hybrid's gaps of these glasses can miss those of real films by about 2 eV either way. Silica's is 9.9 eV against a measured 8.9 (Afanas'ev and Stesmans, 2000)."], "quench_ps": 13.8, "partly_crystallised": false, "density_g_cm3": 5.671, "optical_permittivity_zz": 3.941, "gap_ev": {"r2scan": 3.878, "hse06": 4.892, "dielectric_dependent_pbe0": 5.67, "dielectric_dependent_pbe0_with_vibrations": 5.497}, "cations": {"Al": {"anions_around": 4.125, "median_bond_angstrom": 1.776}, "La": {"anions_around": 6.656, "median_bond_angstrom": 2.478}}, "largest_force_left_ev_angstrom": 0.046, "structure_from_learned_potential": {"lattice_angstrom": [[11.83, 0.0, 0.0], [0.0, 11.83, 0.0], [0.0, 0.0, 11.83]], "sites_fractional": [["Al", 0.9098, 0.1871, 0.4301], ["La", 0.447, 0.9343, 0.3417], ["Al", 0.122, 0.6441, 0.8589], ["La", 0.9571, 0.275, 0.1428], ["La", 0.24, 0.459, 0.104], ["O", 0.5628, 0.0856, 0.8082], ["O", 0.0097, 0.7923, 0.1068], ["La", 0.948, 0.1874, 0.6962], ["O", 0.6381, 0.5954, 0.9094], ["O", 0.9645, 0.2836, 0.3379], ["O", 0.5691, 0.3722, 0.2655], ["O", 0.2321, 0.7349, 0.7814], ["O", 0.3904, 0.7987, 0.2143], ["La", 0.6456, 0.1468, 0.4911], ["O", 0.468, 0.8034, 0.7094], ["O", 0.807, 0.3064, 0.7708], ["O", 0.0111, 0.7326, 0.7945], ["O", 0.9514, 0.0445, 0.1262], ["La", 0.0899, 0.9059, 0.7701], ["O", 0.7198, 0.1884, 0.1347], ["La", 0.735, 0.2204, 0.9369], ["O", 0.4475, 0.7666, 0.4601], ["Al", 0.0097, 0.9192, 0.186], ["O", 0.1139, 0.5216, 0.7711], ["La", 0.5588, 0.7892, 0.1112], ["O", 0.5459, 0.991, 0.1597], ["La", 0.7897, 0.4342, 0.5783], ["La", 0.4028, 0.6355, 0.8561], ["O", 0.6793, 0.9769, 0.58], ["O", 0.1972, 0.6568, 0.2155], ["O", 0.8047, 0.6024, 0.1366], ["O", 0.8329, 0.3784, 0.0226], ["O", 0.5006, 0.1438, 0.3548], ["La", 0.9515, 0.4306, 0.8682], ["O", 0.9974, 0.5948, 0.957], ["La", 0.6619, 0.49, 0.0731], ["La", 0.1913, 0.1833, 0.9279], ["La", 0.7485, 0.998, 0.2053], ["O", 0.2674, 0.9732, 0.6898], ["O", 0.4913, 0.5084, 0.4479], ["La", 0.5031, 0.2552, 0.7337], ["O", 0.2163, 0.6396, 0.4744], ["O", 0.1424, 0.2132, 0.7306], ["O", 0.0117, 0.1116, 0.5106], ["O", 0.8198, 0.2432, 0.5375], ["La", 0.7862, 0.7051, 0.316], ["La", 0.528, 0.1959, 0.1626], ["La", 0.2243, 0.1016, 0.5491], ["O", 0.5605, 0.3058, 0.9603], ["O", 0.1528, 0.9217, 0.2212], ["La", 0.978, 0.6521, 0.6165], ["O", 0.2344, 0.9833, 0.9333], ["O", 0.3475, 0.2696, 0.0706], ["La", 0.3631, 0.6303, 0.3297], ["O", 0.0684, 0.4244, 0.2034], ["O", 0.8334, 0.5549, 0.7463], ["O", 0.7248, 0.5286, 0.4076], ["O", 0.9831, 0.6317, 0.359], ["O", 0.0594, 0.8334, 0.5671], ["La", 0.8695, 0.7545, 0.9582], ["La", 0.6157, 0.7786, 0.5583], ["La", 0.7175, 0.9597, 0.7773], ["O", 0.4101, 0.1877, 0.5847], ["O", 0.1041, 0.3411, 0.9979], ["O", 0.729, 0.7691, 0.7803], ["O", 0.7767, 0.0279, 0.9556], ["Al", 0.7033, 0.6218, 0.778], ["La", 0.8847, 0.9343, 0.5073], ["La", 0.0965, 0.4439, 0.3985], ["La", 0.2371, 0.8113, 0.0781], ["O", 0.297, 0.4377, 0.2978], ["O", 0.2232, 0.6283, 0.973], ["O", 0.9751, 0.916, 0.9226], ["O", 0.5931, 0.352, 0.5788], ["O", 0.4251, 0.7971, 0.9646], ["O", 0.3433, 0.3013, 0.8419], ["O", 0.9902, 0.45, 0.5705], ["O", 0.9684, 0.1664, 0.919], ["O", 0.93, 0.8833, 0.3103], ["La", 0.4024, 0.3207, 0.413], ["Al", 0.9233, 0.0384, 0.978], ["Al", 0.5256, 0.4888, 0.5929], ["La", 0.0013, 0.6005, 0.1566], ["O", 0.8987, 0.0017, 0.7027], ["O", 0.7478, 0.8282, 0.1101], ["O", 0.4184, 0.4893, 0.9965], ["O", 0.2772, 0.9392, 0.4499], ["O", 0.2238, 0.316, 0.499], ["O", 0.65, 0.8579, 0.3492], ["La", 0.2242, 0.392, 0.683], ["Al", 0.5994, 0.4986, 0.3376], ["O", 0.6228, 0.5835, 0.6538], ["Al", 0.4188, 0.3457, 0.9646], ["La", 0.4025, 0.9479, 0.8314], ["La", 0.1172, 0.7865, 0.3701], ["La", 0.299, 0.7904, 0.5934], ["O", 0.5741, 0.6077, 0.2351], ["O", 0.8043, 0.0895, 0.3828], ["O", 0.4105, 0.4726, 0.6825], ["O", 0.8174, 0.7474, 0.5245]]}, "structure_after_r2scan": {"lattice_angstrom": [[11.56, -0.285, -0.158], [-0.285, 12.018, 0.144], [-0.158, 0.144, 11.857]], "sites_fractional": [["Al", 0.8933, 0.1934, 0.4288], ["La", 0.4775, 0.9284, 0.344], ["Al", 0.1293, 0.6523, 0.8668], ["La", 0.9219, 0.284, 0.1458], ["La", 0.2074, 0.4641, 0.0869], ["O", 0.565, 0.1009, 0.7815], ["O", 0.0399, 0.8201, 0.0635], ["La", 0.9734, 0.1809, 0.6989], ["O", 0.6205, 0.5905, 0.9157], ["O", 0.9409, 0.3015, 0.3404], ["O", 0.5813, 0.3662, 0.272], ["O", 0.2379, 0.7492, 0.794], ["O", 0.4123, 0.7896, 0.2206], ["La", 0.6065, 0.1481, 0.5436], ["O", 0.4663, 0.7944, 0.7168], ["O", 0.8519, 0.3122, 0.7694], ["O", 0.014, 0.7295, 0.7955], ["O", 0.9687, 0.0525, 0.0871], ["La", 0.0979, 0.9116, 0.7803], ["O", 0.747, 0.1735, 0.1076], ["La", 0.7005, 0.2443, 0.8963], ["O", 0.4511, 0.763, 0.4696], ["Al", 0.0364, 0.9357, 0.1512], ["O", 0.1356, 0.5238, 0.7931], ["La", 0.5838, 0.7799, 0.114], ["O", 0.5608, 0.9891, 0.1681], ["La", 0.7899, 0.4167, 0.6036], ["La", 0.4033, 0.6276, 0.8669], ["O", 0.6685, 0.9599, 0.5803], ["O", 0.1872, 0.6942, 0.2393], ["O", 0.785, 0.6471, 0.1333], ["O", 0.8076, 0.3927, 0.0125], ["O", 0.5159, 0.1259, 0.3687], ["La", 0.9606, 0.4376, 0.8806], ["O", 0.0146, 0.5984, 0.9721], ["La", 0.6484, 0.4881, 0.085], ["La", 0.1995, 0.1344, 0.0227], ["La", 0.7726, 0.9891, 0.1876], ["O", 0.2775, 0.986, 0.6872], ["O", 0.4805, 0.4676, 0.4629], ["La", 0.3968, 0.2379, 0.7358], ["O", 0.2173, 0.6254, 0.5029], ["O", 0.1835, 0.2408, 0.6826], ["O", 0.0066, 0.1207, 0.5007], ["O", 0.8072, 0.2314, 0.5433], ["La", 0.7752, 0.6818, 0.3416], ["La", 0.5675, 0.185, 0.1875], ["La", 0.2167, 0.1042, 0.5288], ["O", 0.5614, 0.3088, 0.0157], ["O", 0.1806, 0.9737, 0.1803], ["La", 0.9744, 0.6647, 0.6105], ["O", 0.2606, 0.9691, 0.9399], ["O", 0.3558, 0.2607, 0.1454], ["La", 0.363, 0.6315, 0.3407], ["O", 0.029, 0.4616, 0.1888], ["O", 0.8238, 0.5491, 0.7664], ["O", 0.7217, 0.5106, 0.4359], ["O", 0.9765, 0.6458, 0.3714], ["O", 0.0683, 0.8394, 0.5653], ["La", 0.8598, 0.7405, 0.939], ["La", 0.6128, 0.7631, 0.5849], ["La", 0.7331, 0.9564, 0.7837], ["O", 0.3986, 0.1929, 0.5483], ["O", 0.0813, 0.3075, 0.0238], ["O", 0.7223, 0.7545, 0.7729], ["O", 0.822, 0.1083, 0.8809], ["Al", 0.6896, 0.6078, 0.7851], ["La", 0.8686, 0.9461, 0.4975], ["La", 0.0743, 0.4569, 0.379], ["La", 0.2643, 0.8168, 0.0795], ["O", 0.2754, 0.4628, 0.2736], ["O", 0.2365, 0.6382, 0.9846], ["O", 0.9176, 0.9127, 0.8843], ["O", 0.5914, 0.3332, 0.6439], ["O", 0.4429, 0.7897, 0.9696], ["O", 0.339, 0.2397, 0.9197], ["O", 0.9926, 0.4641, 0.5749], ["O", 0.0619, 0.0953, 0.8701], ["O", 0.9571, 0.8901, 0.2721], ["La", 0.3684, 0.3104, 0.3561], ["Al", 0.9393, 0.0436, 0.9408], ["Al", 0.5134, 0.4551, 0.6134], ["La", 0.996, 0.6482, 0.1638], ["O", 0.9018, 0.9997, 0.6788], ["O", 0.73, 0.8737, 0.0215], ["O", 0.4, 0.4685, 0.0073], ["O", 0.2803, 0.9339, 0.4383], ["O", 0.2051, 0.3199, 0.4529], ["O", 0.6782, 0.845, 0.3135], ["La", 0.1954, 0.4351, 0.6319], ["Al", 0.594, 0.4801, 0.3602], ["O", 0.6015, 0.5683, 0.6665], ["Al", 0.4126, 0.324, 0.0188], ["La", 0.417, 0.9406, 0.8321], ["La", 0.1224, 0.8182, 0.3712], ["La", 0.2967, 0.7943, 0.5972], ["O", 0.5729, 0.5945, 0.2648], ["O", 0.807, 0.088, 0.3618], ["O", 0.3906, 0.4416, 0.6972], ["O", 0.8143, 0.7516, 0.5281]]}, "run_times": ["r²SCAN and HSE06 on the channel's crystal in our DFT code (8 atoms): 279 s on 16 vCPUs (AMD EPYC).", "melt, quench and vibrations of the glass with PET-MAD, 6 runs (100 atoms): 1,351 to 2,062 s each on 4 vCPUs (AMD EPYC).", "r²SCAN relaxation of the glass in our DFT code, 6 runs (100 atoms): 191 to 629 s each on 16 vCPUs (AMD EPYC, Intel Xeon).", "levels of the glass in our DFT code, once with HSE06 and twice with dielectric-dependent PBE0, 6 runs (100 atoms): 270 to 634 s each on 16 vCPUs (AMD EPYC, Intel Xeon).", "melt and quench of the insulator on the channel with PET-MAD, 10 runs (235 atoms): 1,203 to 5,766 s each on 16 vCPUs (AMD EPYC).", "r²SCAN relaxation of the stack in our DFT code, 10 runs (235 atoms): 320 to 634 s each on 16 vCPUs (AMD EPYC, Intel Xeon)."]}